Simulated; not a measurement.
{"formula": "IrMoSe4", "space_group": "P1", "property": "magnetic ground state among collinear orders", "method": {"name": "r²SCAN+rVV10", "program": "dft", "known_error": "On insulators without a U in our tests, it told rightly whether a magnet has a net moment or is an antiferromagnet in 124 of 135, missed measured ordered moments by 0.4 μB on average, and gave an order to 9 of 22 that really have none. Its competing phases and elements may have used any of our builds. Put on one zero, their energies agreed within 0.13 meV per atom in nine of ten, but about one magnetic run in fifty ended in another state."}, "notes": ["The values leave out spin–orbit coupling.", "With spin–orbit coupling a gap in r²SCAN+rVV10 is usually too narrow, so it needn't be nearer the real one than the gap without."], "caution": "Some of these results are doubtful; see the notes after them.", "values": {"magnetic_order": "none", "kind_of_order_is_decided_in_this_method": true, "net_moment_μB_per_formula_unit": 0.0}, "structure": {"cell": {"a": 5.898, "b": 6.656, "c": 6.965, "alpha": 74.71, "beta": 90, "gamma": 78.08}, "sites": [["Ir", "1a", 0, 0, 0], ["Ir", "1a", 0.0066, 0.9963, 0.5011], ["Mo", "1a", 0.4076, 0.9903, 0.7809], ["Mo", "1a", 0.4076, 0.9905, 0.2242], ["Se", "1a", 0.0617, 0.2664, 0.1824], ["Se", "1a", 0.0633, 0.2671, 0.6833], ["Se", "1a", 0.3468, 0.7027, 0.0755], ["Se", "1a", 0.3778, 0.7341, 0.567], ["Se", "1a", 0.5797, 0.1956, 0.4508], ["Se", "1a", 0.5926, 0.2189, 0.9447], ["Se", "1a", 0.8522, 0.7904, 0.3016], ["Se", "1a", 0.8526, 0.79, 0.8043]], "relaxed_in": "r²SCAN+rVV10", "starting_structure": "a calculated one from the Alexandria database"}, "ground_state": {"method": "r²SCAN+rVV10", "program": "dft", "energy_above_hull_meV_per_atom": 78}, "notes_on_the_results": {"notes": ["The crystal's relaxation began in space group Cm with 6 atoms in the primitive cell, and didn't keep that symmetry.", "No moments survive from a start with parallel spins.", "At its size, the gap in r²SCAN+rVV10 is typically 20 to 40% too narrow, by our tests, and can be under half the real one."]}}